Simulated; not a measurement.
{"formula": "NdOs4B4", "space_group": "P4_2/n", "property": "orbital make-up of the electronic states", "method": {"name": "r²SCAN, with Löwdin's projections of the states", "program": "our DFT code", "known_error": "In our tests on 61 crystals, our DFT code and VASP agreed within 0.05 eV on a centre and 1 point on a share nine times in ten, but another choice of orbitals often changes a share by 10 to 60% of itself, and typically moves a centre by 0.1 eV, or by 0.3 for an early metal's d and 0.7 for a metal's p."}, "notes": ["Our DFT code projects the states on free atoms' orbitals, made orthogonal by Löwdin's method, and our own script averages over energy, so counts and shares are approximate.", "A shell's centre is the mean energy of the middle 80% of its filled states, over all its element's atoms, and its marks are the means around their 10% and 90% points. Its count includes its share of the bonds, so a formally empty shell has one too.", "Energies are from the Fermi level, and states are counted down to −12 eV, or −17 for Nd 5d and B 2p. A shell may have gaps between its marks, so its centre is a mean and needn't be a level. Weight in a distant band can pull a mark far out, and the centre too.", "Densities of states are of both spins, and are converged to about 5%, except beside narrow peaks and in dips. Those at the Fermi level are averaged over about 0.1 eV, so beside a steep edge they take in its tail.", "The rest of the states lies in shells that aren't named, such as most elements' outer s, or in no orbital, as between the atoms. Most metals' empty p shells aren't projected on, so their neighbours' counts and shares take in part of that weight.", "The d shell of Nd is wide enough to take in part of the neighbours' states, so its weight in the filled states and at the Fermi level can be too high.", "These states are calculated without spin–orbit coupling, which would split Os 5d.", "The remaining notes are on the crystal's structure and ground state.", "Nd is calculated as trivalent, with its 4f electrons held in the core, so their moment and levels are left out. Its PAW file is pslibrary's, regenerated with an added f projector that was set by agreement with VASP.", "The ground state's values with spin–orbit coupling are our DFT code's without it, plus the changes that VASP finds in r²SCAN, since our DFT code can't add it with our PAW files that hold 4f electrons in the core."], "values": {"filled_shells": {"Nd 5d": {"electrons_per_atom": 2.1, "centre_eV": -2.95, "lower_mark_eV": -8.2, "upper_mark_eV": -0.5}, "Os 5d": {"electrons_per_atom": 6.8, "centre_eV": -3.52, "lower_mark_eV": -6.9, "upper_mark_eV": -0.8}, "B 2p": {"electrons_per_atom": 2.5, "centre_eV": -4.76, "lower_mark_eV": -8.3, "upper_mark_eV": -1.8}}, "states_at_the_fermi_level_per_eV_per_atom": 0.71, "mean_states_per_eV_per_atom_in_ranges_from_the_fermi_level": {"−1.5 to 0 eV": 0.53, "−0.3 to 0 eV": 0.64, "0 to 0.3 eV": 0.34, "0 to 1.5 eV": 0.29}, "shares_at_the_fermi_level_percent": {"Os 5d": 77, "B 2p": 12, "Nd 5d": 5, "the rest": 7}, "states_at_the_fermi_level_per_eV_per_atom_of_its_element": {"Nd 5d": 0.31, "Os 5d": 1.23, "B 2p": 0.19}}, "structure": {"origin_choice": 2, "cell": {"a": 7.593, "c": 3.988}, "sites": [["Nd", "2a", 0.25, 0.25, 0.25], ["Os", "8g", 0.1043, 0.6439, 0.1387], ["B", "8g", 0.0313, 0.9143, 0.1401]], "relaxed_in": "r²SCAN", "starting_structure": "a measured one from the Crystallography Open Database"}, "ground_state": {"method": "r²SCAN", "program": "our DFT code", "energy_above_hull_meV_per_atom": 0, "magnetic_order_without_4f_moments": "none"}, "notes_on_the_results": {"notes": ["Within 1.5 eV of the Fermi level the density of states, per eV and atom and averaged over about 0.1 eV, is highest (0.77) at −0.05 eV. It stays above half of that from −0.42 to +0.13 eV. Within 1.5 eV of the Fermi level it is lowest (0.081) at +0.40 eV."]}, "run_times": {"this_property": ["Our DFT code, r²SCAN single point with density of states (18 atoms, 225 k-points, 1,377-point k-mesh for the density of states): 32 s on 16 vCPUs (AMD EPYC)."]}}